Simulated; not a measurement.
{"formula": "Ti2Co2Ir2ZnAl", "space_group": "P-4m2", "property": "magnetic ground state among collinear orders", "method": {"name": "r²SCAN", "program": "dft", "known_error": "On metals of V to Ni other than oxides and halides in our tests, it told rightly whether a magnet has a net moment or is an antiferromagnet in 82 of 96, made strong magnets' net moments 14% too large on average, and gave moments to 13 of 22 that have no magnetic order. Its competing phases and elements may have used any of our builds. Put on one zero, their energies agreed within 0.13 meV per atom in nine of ten, but about one magnetic run in fifty ended in another state."}, "notes": ["The moments are spins alone, and a site's is that within a sphere whose radius is about 0.4 of its atom's shortest bond.", "The values with spin–orbit coupling rest on a further run, with no atom moved and the spins started along c. All the others leave it out.", "Plain r²SCAN's moments in the antiferromagnetic metals that we tested were about right where the measured ones are large, but 1 to 2 μB too high where those are about 2 μB or less. Plain r²SCAN also gives moments, small or large, to many metals that have no magnetic order."], "caution": "Some of these results are doubtful; see the notes after them.", "values": {"magnetic_order": "antiferromagnetic", "kind_of_order_is_decided_in_this_method": true, "net_moment_μB_per_formula_unit": 0.0, "site_moments_μB": {"Co": [1.29, -1.29], "Ir": [0.09, -0.09]}, "with_spin_orbit": {"sizes_of_spin_moments_μB": {"Co": 1.28}}, "without_it_on_the_same_k_points": {"sizes_of_spin_moments_μB": {"Co": 1.27}}, "list_of_orders": [{"order": "the ground state's order (spins opposed in 2/3 of the Co–Co pairs at 4.23 Å and none at 5.98 Å)", "energy_meV_per_magnetic_atom": -34}, {"order": "parallel spins", "energy_meV_per_magnetic_atom": 0}, {"order": "spins opposed in 2/3 of the Co–Co pairs at 4.23 Å and 1/3 at 5.98 Å", "energy_meV_per_magnetic_atom": 1.7}, {"order": "spins opposed in 1/3 of the Co–Co pairs at 4.23 Å and 1/3 at 5.98 Å", "energy_meV_per_magnetic_atom": 12.8}]}, "structure": {"cell": {"a": 4.224, "c": 5.993}, "sites": [["Ti", "1a", 0, 0, 0], ["Ti", "1c", 0.5, 0.5, 0.5], ["Co", "2g", 0, 0.5, 0.2496], ["Ir", "2g", 0, 0.5, 0.7448], ["Zn", "1b", 0.5, 0.5, 0], ["Al", "1d", 0, 0, 0.5]], "relaxed_in": "r²SCAN", "starting_structure": "a calculated one from the Open Quantum Materials Database"}, "ground_state": {"method": "r²SCAN", "program": "dft", "energy_above_hull_meV_per_atom": 0}, "notes_on_the_results": {"notes": ["By their coarse meshes of k-points, the list's energies can be several meV off.", "Spins are opposed in 2/3 of the Co–Co pairs at 4.23 Å and in none at 5.97 Å. The spins form alternating (110) layers, 3.0 Å apart.", "This is the lowest state found from ten collinear starts. The list's distances and energies, per Co, are from rougher runs with fewer k-points, on the structure relaxed from parallel spins. With the two compared states relaxed and with the full k-points, this state lies 38 meV per Co below parallel spins. The list leaves out further states, from +23 up.", "In its magnetic order, a distortion strains the crystal by up to 0.2%, which is averaged out in the structure that is given."]}}